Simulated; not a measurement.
{"formula": "CsCuZrS3", "space_group": "Cmcm", "property": "relaxed structure and ground state", "method": {"name": "r²SCAN-L", "program": "VASP 6.6.1", "in_general": "The crystal is relaxed with density functional theory in VASP, a plane-wave PAW code, using r²SCAN-L, a meta-GGA functional that takes the density's Laplacian in place of the orbitals' kinetic energy, with spin. DFT starts from a learned potential's guess (PET-MAD or PET-OMat) where that lies near the starting structure, and from the starting structure too where the guess goes far. A few collinear magnetic orders are tried wherever a moment survives, and the relaxation keeps the starting symmetry unless such an order lowers it. All this is at 0 K, for perfectly ordered crystals, without zero-point energy, spin–orbit coupling, a Hubbard U or long-range dispersion forces. VASP gives the energies, forces and stresses, and our own optimiser moves the atoms and the cell, with the stress corrected for the finite cutoff. With moments it converges badly in VASP at these settings. In our tests on 16 small magnets a tenth of its runs failed, and only four crystals had a result after four or more hours on 16 CPUs. Four elements that it doesn't take here converged in it to energies that seem too low by over 0.1 eV per atom, and a compound could do the same.", "caveats": ["In our tests this functional took one or more elements, which it isn't run on, to energies that seem too low by over 0.1 eV per atom. A compound could do the same."]}, "values": {"volume_Å3_per_atom": 24.01, "density_g_per_cm3": 4.42, "formation_energy_eV_per_atom": -1.454, "band_gap_eV": 0.83, "least_direct_gap_eV": 0.83, "magnetic_order": "none"}, "structure": {"cell": {"a": 3.787, "b": 15.449, "c": 9.849}, "sites": [["Cs", "4c", 0, 0.2577, 0.25], ["Cu", "4c", 0, 0.5348, 0.25], ["Zr", "4a", 0, 0, 0], ["S", "4c", 0, 0.9456, 0.25], ["S", "8f", 0, 0.3894, 0.5505]], "relaxed_in": "r²SCAN-L", "starting_structure": "a calculated one from the Alexandria database", "before_relaxation": {"space_group": "Cmcm", "cell": {"a": 3.808, "b": 15.649, "c": 9.885}, "sites": [["Cs", "4c", 0, 0.2571, 0.25], ["Cu", "4c", 0, 0.532, 0.25], ["Zr", "4a", 0, 0, 0], ["S", "4c", 0, 0.9441, 0.25], ["S", "8f", 0, 0.3905, 0.5526]]}}, "notes_on_the_results": {"notes": ["Relaxed CsCuZrS₃: space group Cmcm, 12 atoms in the primitive cell, 24.01 Å³ per atom, 4.42 g/cm³", "Neighbours: Cs has 8 S (2 at 3.47, 4 at 3.55 and 2 at 3.59 Å). Cu has 4 S (2 at 2.29 and 2 at 2.34 Å) and 4 Zr at 3.15 Å [CuS₄ tetrahedron, angles 108 to 118°]. Zr has 6 S at 2.60 Å and 4 Cu at 3.15 Å [ZrS₆ octahedron, angles 86 to 94°]. S1 has 2 Cu at 2.34 Å (108° apart), 2 Zr at 2.60 Å and 2 Cs at 3.47 Å. S2 has 1 Cu at 2.29 Å, 2 Zr at 2.60 Å and 3 Cs (2 at 3.55 and 1 at 3.59 Å). The shortest Cs–Cs distance is 3.79 Å, Cu–Cu 3.79 Å, Zr–Zr 3.79 Å and Cs–Cu 3.93 Å.", "Formation energy: −1.454 eV per atom, from bcc Cs (space group Im-3m), fcc Cu (space group Fm-3m), hcp Zr (space group P6_3/mmc) and orthorhombic S₈ (space group Fddd).", "Magnetism: no moments survive from a start with parallel spins.", "Band gap (r²SCAN-L): 0.83 eV, direct, at Γ."]}, "run_times": {"this_calculation": ["The learned potential PET-MAD, first guess at the structure, which DFT may not use (12 atoms): 10 s on 4 vCPUs (Intel Xeon).", "VASP, r²SCAN-L single point (12 atoms, 20 k-points, spin-polarised, light settings): 7.7 min on 4 vCPUs (AMD EPYC).", "VASP, r²SCAN-L single point (12 atoms, 80 k-points): 3.7 min on 16 vCPUs (AMD EPYC).", "The learned potential PET-OMat, finite-difference Hessian to precondition DFT's relaxation (12 atoms): 10 s on 4 vCPUs (AMD EPYC).", "VASP, r²SCAN-L relaxation (12 atoms, 48 k-points, 3 steps): 7.1 min on 16 vCPUs (AMD EPYC).", "VASP, r²SCAN-L single point with band energies (12 atoms, 80 k-points, bands at 107 k-points): 8.8 min on 16 vCPUs (AMD EPYC).", "Together these used 5.8 vCPU-hours."]}}